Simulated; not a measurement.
{"film": "amorphous InGaZnO₄", "defect": "one added H", "method": "Plane-wave PAW DFT in VASP 6.6.1, with the potentials In_d, Ga_d_GW, Zn, O and H, at 450 eV, in a periodic amorphous cell of about 72 metal atoms, made self-consistent at the one k-point (¼, ¼, ¼). Each run begins with a rough one in PBEsol, which in a charged cell gives a BRMIX warning, as it starts from neutral atoms. Every run is a single point at a structure that r²SCAN relaxed in our DFT code, in a cell that a learned potential had quenched. A defect's structure is a minimum from a search about one site. It needn't be the lowest there, nor its charge the stable one. The cell has one defect for about 100 O, and a uniform background cancels any charge. Its O are matched to the perfect film's by the least movement, which also names any vacant site, and a distance from the defect is from the nearest of that site and its H. r²SCAN and LAK are meta-GGAs, and HSE06 is a screened hybrid. A quadrupole coupling, as NMR sees it, is C_Q = eQV_zz/h, where V_zz is the largest principal value in size of the electric field gradient at the nucleus, with the atoms at rest and no spin. η is that tensor's asymmetry, from 0 to 1, and near 1 the sign of C_Q means little. Q is 2.85783 for ²H, −25.58 for ¹⁷O, 772 for ¹¹⁵In, 107 for ⁷¹Ga and 122 for ⁶⁷Zn, in mb (Pyykkö, Mol. Phys. 116, 1328, 2018), the last good to 8%. The cores are frozen, so their polarisation is left out. The atoms described are any H, any hydroxyl's O, the nearest metal to any H on metal and, where electrons are trapped, the nearby metal or pair of metals whose spheres gain most s electrons in r²SCAN. Beside an H, those must also match the metals that hold the electrons in our DFT code. If that leaves no O or no metal, the most changed one is added, which is that within 4 Å whose 1s level the defect moves most, up or down. In, Ga and Zn count as bonded to O within 2.65, 2.35 and 2.5 Å, and to H within 2.45, 2.2 and 2.25, and H to O within 1.3.", "film's_making": "The film is modelled by 8 cubic, periodic and stoichiometric cells of 168 atoms, with no surface and no hydrogen of their own. A learned potential cooled each from a melt, at 10 K/ps from 1,900 to 700 K, at no pressure. r²SCAN relaxed the cells to zero pressure, though a cube keeps a shear stress of about 1 GPa, and aged them: it put a vacancy (neutral, and +2) or a proton at each O, or a hydride beside each metal atom, relaxed, undid that and relaxed again, and kept any form that was over 0.04 eV lower with no O–O or metal–metal bond. A wider search can still find lower ones. A sputtered or ALD film isn't made so, and its structure may differ.", "known_errors": "Against PySCF's r²SCAN with all electrons in 11 small molecules, the gradients at In, Ga and Zn were on average 10 to 12% too small with the usual potentials, and 2 to 4% with semicore ones, which free the next s and p shells. With either they were about 4% too small at O, and 3% too large at H. In four cells of amorphous InGaZnO₄, semicore potentials raised In's by 10%, Ga's by 9% and Zn's by 4%. No value here is corrected for that. In five defects' cells with the usual potentials, a cutoff of 600 eV or four k-points moved an element's in r²SCAN by under 1% on average. No larger cell was tried, and no second code has repeated a film.", "lab_check": "Against seven measured couplings of Zn, Ga and O in crystalline oxides and hydroxides, r²SCAN's median miss was 20%, which misses our bar of 15%, LAK's 20% and HSE06's 18%. r²SCAN's were 20 to 26% too small at three Ga, 43% at the one Zn, and up to 17% too large at three O. With semicore potentials, which we tried afterwards, its median miss was 18%. We found none at In or H, or in a film.", "series": "Quadrupole couplings: added H atoms in amorphous InGaZnO₄", "cell": {"name": "cell 2, site 89, from a later search", "atoms_with_no_defect": "In24 Ga24 Zn24 O96", "side_Å": 12.93, "film's_density_g/cm³": 5.84}, "charge": "−1", "hydrogen_is": "H on metal", "atoms_within_4_Å_of_the_defect_or_described_below,_by_their_numbers_in_this_cell,_xyz_in_Å": "H 168: 0.00 0.00 0.00; Zn 62: -0.66 1.14 0.95; In 14: 1.52 -1.09 -0.31; Zn 52: -1.59 -1.61 -0.99; O 160: -1.44 -0.12 -2.28; O 84: -2.63 -0.87 0.39; O 152: 1.50 -0.23 -2.36; O 146: 0.66 2.54 1.21; O 72: 0.04 -2.80 -0.70; O 118: -0.95 0.01 2.74; O 116: 1.48 -1.83 1.74; O 157: 2.92 0.35 0.20; O 89: -2.39 1.87 1.24; O 102: -1.51 2.87 -1.13; Ga 35: -2.38 -1.20 2.23; Ga 31: -2.29 1.50 -2.15; In 13: 2.57 1.72 1.71; Ga 46: 0.76 1.07 -3.38; In 18: 0.82 -0.90 3.45; O 95: -1.28 -2.77 2.11; Ga 44: -0.29 -3.72 0.91; Ga 40: -3.80 0.66 0.72", "about_this_form": ["This form came from a search for H on metal, which usually isn't the lowest at this charge: in r²SCAN a hydroxyl beside a metal–metal bond is often lower."], "nuclei": [{"nucleus": "²H of atom 168", "is": "an H on metal", "neighbours_(and_how_many_O_each_metal_has)": "Zn at 1.62 Å (3 O), In at 1.90 Å (5 O); nearest O at 2.70 and 2.80 Å", "C_Q_MHz": {"r²SCAN": 0.082, "LAK": 0.084, "HSE06": 0.084}, "η": {"r²SCAN": 0.16, "LAK": 0.16, "HSE06": 0.16}}, {"nucleus": "¹⁷O of atom 84", "is": "the most changed O within 4 Å", "neighbours_(and_how_many_O_each_metal_has)": "Zn at 1.88 Å (4 O), Ga at 1.89 Å (5 O), Ga at 1.96 Å (5 O)", "from_the_defect_Å": 2.8, "in_the_perfect_film": "Zn at 1.89 Å (4 O), Zn at 1.94 Å (4 O), Ga at 2.01 Å (5 O), In at 2.34 Å (6 O)", "moved_from_there_Å": 1.84, "in_the_perfect_film_in_r²SCAN": {"C_Q_MHz": 3.68, "η": 0.22}, "C_Q_MHz": {"r²SCAN": 4.74, "LAK": 4.46, "HSE06": 4.86}, "η": {"r²SCAN": 0.25, "LAK": 0.24, "HSE06": 0.25}}, {"nucleus": "⁶⁷Zn of atom 62", "is": "the nearest metal to an H on metal", "neighbours": "O at 1.90, 1.94 and 2.14 Å; H at 1.62 Å; nearest metal Ga at 3.05 Å", "from_the_defect_Å": 1.62, "in_the_perfect_film": "O at 1.87, 1.93, 1.94 and 2.19 Å; nearest metal Ga at 2.87 Å", "moved_from_there_Å": 0.09, "in_the_perfect_film_in_r²SCAN": {"C_Q_MHz": 33.4, "η": 0.6}, "C_Q_MHz": {"r²SCAN": 28.5, "LAK": 29.3, "HSE06": 29.3}, "η": {"r²SCAN": 0.61, "LAK": 0.59, "HSE06": 0.61}}], "other_atoms_within_4_Å": {"columns": "the atom (and its neighbours), its distance from the defect in Å, C_Q in MHz in the perfect film in r²SCAN, the same here in r²SCAN, LAK and HSE06, and η here in r²SCAN", "rows": ["In 14 (5 O and 1 H, was 6 O) 1.90 196 54 54 56 0.87", "Zn 52 (4 O) 2.47 40.2 21.7 22.1 22.1 0.85", "O 160 (InGaZn, was InGa2Zn) 2.70 -2.72 4.20 3.93 4.39 0.92", "O 152 (In2Ga) 2.80 5.28 6.10 5.68 6.37 0.59", "O 146 (InZn3) 2.89 -2.59 -2.25 -2.14 -2.27 0.85", "O 72 (In2GaZn) 2.89 2.21 2.76 2.67 2.85 0.05", "O 118 (In2GaZn) 2.90 2.47 1.68 1.57 1.81 0.21", "O 116 (In2Zn) 2.93 5.38 5.13 4.81 5.36 0.68", "O 157 (In3) 2.95 4.95 5.59 5.06 5.89 0.16", "O 89 (Ga2Zn) 3.28 4.15 3.36 3.19 3.48 0.29", "O 102 (Ga3) 3.43 4.02 3.80 3.50 4.00 0.07", "Ga 35 (5 O) 3.47 23.1 19.2 19.3 20.1 0.23", "Ga 31 (5 O, was 4 O) 3.48 11.3 -12.7 -12.6 -13.0 0.83", "In 13 (6 O) 3.53 185 228 225 239 0.86", "Ga 46 (4 O, was 5 O) 3.63 -21.8 -24.2 -24.3 -25.3 0.87", "In 18 (5 O) 3.66 184 183 181 196 0.90", "O 95 (Ga2Zn) 3.71 4.69 -4.40 -4.15 -4.62 0.83", "Ga 44 (4 O) 3.84 -15.5 -18.6 -18.7 -19.3 0.79", "Ga 40 (5 O, was 4 O) 3.92 25.8 -23.6 -23.9 -24.6 0.25"]}, "run_times": ["r²SCAN ground state, with core levels and field gradients, in VASP, 2 runs (168 to 169 atoms): 500 to 1,333 s each on 16 vCPUs (AMD EPYC, Intel Xeon).", "LAK ground state, with core levels and field gradients, in VASP (169 atoms): 892 s on 16 vCPUs (Intel Xeon).", "HSE06 ground state, with core levels and field gradients, in VASP (169 atoms): 2,223 s on 16 vCPUs (Intel Xeon)."]}